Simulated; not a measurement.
{"material": "HfCuSi", "space_group": "Pnma (62)", "method": "Plane-wave PAW DFT in our DFT code, on a perfect, fully ordered crystal, which may really be disordered, or stable only at another pressure or temperature. The main method, r²SCAN, relaxed it at 0 K within its space group, and searched its primitive cell for a lower electronic or magnetic state. Its Fermi surface is in r²SCAN, PBEsol, LAK (the meta-GGA of Lebeda, Aschebrock and Kümmel), HSE06 and r²SCAN with spin–orbit coupling, all from that structure and any moments, with no further search. Spin–orbit coupling is left out unless it's named. The interpolated bands were cut into sheets at a row of energies, for a thermal mean at 295 K, and Chambers's formula was summed over the electrons' semiclassical orbits on them, without magnetic breakdown. Except in any section on phonons, the scattering isn't calculated. Every state is assumed to have either the same mean free path λ or the same relaxation time, whose size then cancels from the weak-field Hall coefficient.", "definitions": "The Hall tensor R is that of E = (R B) × J, and is negative for electrons. Its mean is a third of its trace. The Hall density is 1/|eR|, from that mean, and counts the carriers only for a single round pocket. ρλ is the resistivity times an equal path, and its mean is that of the mean conductivity. The Hall mobility is the size of the mean R over the mean resistivity, so in an anisotropic metal it mixes directions. It's left out where the anisotropy is extreme, or puts it above the mobility for every choice of axes. The ballistic conductance is per area of the named plane. x lies along a, y in the plane of a and b, and z at right angles to both.", "tests": "Our tests, as shares of a Hall tensor's largest component (or of 0.5e-10 m³/C, if that is more), for assumed scattering: in the main method, finer meshes and sheets moved about 4,000 metals' tensors at 0 K by a median 0.3%, about one in 100 by over 10%, and the worst by 56%. Our own sum over the triangles stands in for the orbits where the usual sheets failed, where ρλ differs over tenfold between directions, or where the tensors at 0 and 295 K lie very far apart. In PBEsol, VASP with BoltzTraP2 repeated 131 cells of up to 8 atoms within a median 2.5% for equal paths and 5% for equal times, though a tenth were over about 20% off, and the worst 73%. The finer settings moved the mean transverse magnetoresistance at 100 T nm by a median 0.3% of itself and up to 20%, where it's over 0.001%. HSE06's k-mesh is twice as coarse as the others', and neither it nor the phonons' meshes were tested.", "lab_check": "Our Hall coefficients missed their lab check, which was fixed beforehand for equal paths. In 15 nonmagnetic compounds at room temperature, two of them silicides and none an aluminide, the main method's differed from the measured ones by a median 59%, with one sign wrong, and 5 of 14 elements' signs were wrong too. For equal times the compounds' differed by 57%, with no sign wrong. With the phonons' own scattering they differed by 39%, with no sign wrong, in the 14 that gave a value. Most of the measurements are of films or were read off figures, and three doubtful ones were left out. Other studies of three of our worst misses, which we looked for only afterwards, differ from those used by up to tenfold and lie nearer to ours, so these figures may overstate our errors up to twofold.", "series": ["Crystals in Pnma with 4 Cu, 4 Si and 4 X in the primitive cell: Hall coefficients", "Crystals in Pnma with 4 Hf, 4 Si and 4 X in the primitive cell: Hall coefficients"], "doubts": ["Some of these results are doubtful; see the notes after them."], "with_the_phonons'_scattering": "Its phonons weren't calculated, so its stability is unchecked too.", "Hall_coefficient_at_295_K_for_assumed_scattering_1e-10_m3_C": {"r²SCAN": {"equal_mean_free_paths": {"field along a": 2.93, "field along b": 3.69, "field along c": 1.41, "mean": 2.68}, "equal_relaxation_times": {"field along a": 3.49, "field along b": 3.66, "field along c": 2.72, "mean": 3.29}}, "PBEsol": {"equal_mean_free_paths": {"field along a": 2.92, "field along b": 3.6, "field along c": 1.48, "mean": 2.67}, "equal_relaxation_times": {"field along a": 3.14, "field along b": 3.78, "field along c": 2.74, "mean": 3.22}}, "LAK": {"equal_mean_free_paths": {"field along a": 3.05, "field along b": 3.96, "field along c": 1.48, "mean": 2.83}, "equal_relaxation_times": {"field along a": 3.98, "field along b": 3.74, "field along c": 2.87, "mean": 3.53}}, "HSE06": {"equal_mean_free_paths": {"field along a": 2.85, "field along b": 4.12, "field along c": 1.37, "mean": 2.78}, "equal_relaxation_times": {"field along a": 4.11, "field along b": 3.97, "field along c": 3.08, "mean": 3.72}}, "r²SCAN with spin–orbit coupling": {"equal_mean_free_paths": {"field along a": 3.16, "field along b": 3.82, "field along c": 1.44, "mean": 2.8}, "equal_relaxation_times": {"field along a": 3.75, "field along b": 3.83, "field along c": 2.64, "mean": 3.41}}}, "its_mean_for_equal_paths": {"sign": "All 5 methods with a value have it positive, though they share that assumption.", "range_across_methods_1e-10_m3_C": 0.16, "as_percent_of_their_mean_size": 5.8}, "from_that_mean": {"r²SCAN": {"sign": "as of holes", "Hall_density_1e22_per_cm3": 2.33, "Hall_density_per_atom": 0.349, "Hall_mobility_for_each_nm_of_path_cm2_V_s": 1.45}, "PBEsol": {"sign": "as of holes", "Hall_density_1e22_per_cm3": 2.34, "Hall_density_per_atom": 0.35, "Hall_mobility_for_each_nm_of_path_cm2_V_s": 1.45}, "LAK": {"sign": "as of holes", "Hall_density_1e22_per_cm3": 2.21, "Hall_density_per_atom": 0.33, "Hall_mobility_for_each_nm_of_path_cm2_V_s": 1.54}, "HSE06": {"sign": "as of holes", "Hall_density_1e22_per_cm3": 2.24, "Hall_density_per_atom": 0.336, "Hall_mobility_for_each_nm_of_path_cm2_V_s": 1.47}, "r²SCAN with spin–orbit coupling": {"sign": "as of holes", "Hall_density_1e22_per_cm3": 2.23, "Hall_density_per_atom": 0.333, "Hall_mobility_for_each_nm_of_path_cm2_V_s": 1.49}}, "by_band_in_r²SCAN_for_equal_paths": {"about": "The bands near the Fermi level, upwards in energy, but for those with next to no part. Two that a screw axis sticks together on a face of the zone count as one.", "bands": [{"percent_of_the_conductivity": 55.6, "part_of_the_mean_Hall_coefficient_1e-10_m3_C": 5.18}, {"percent_of_the_conductivity": 44.4, "part_of_the_mean_Hall_coefficient_1e-10_m3_C": -2.51}]}, "magnetoresistance": {"about": "The rise of the resistivity in a field, in % and to no finer than 0.001, for equal paths. It depends only on the field times the path. A mean is over fields and currents along x, y and z. These values have no lab check.", "transverse_mean": {"r²SCAN": {"100 T nm": 1.5, "1000 T nm": 45.0}, "PBEsol": {"100 T nm": 1.5, "1000 T nm": 45.0}, "LAK": {"100 T nm": 1.4, "1000 T nm": 45.0}, "HSE06": {"100 T nm": 1.5, "1000 T nm": 46.0}, "r²SCAN with spin–orbit coupling": {"100 T nm": 2.0, "1000 T nm": 52.0}}, "longitudinal_mean": {"r²SCAN": {"100 T nm": 0.96, "1000 T nm": 26.0}, "PBEsol": {"100 T nm": 0.96, "1000 T nm": 26.0}, "LAK": {"100 T nm": 0.94, "1000 T nm": 26.0}, "HSE06": {"100 T nm": 0.98, "1000 T nm": 27.0}, "r²SCAN with spin–orbit coupling": {"100 T nm": 0.88, "1000 T nm": 20.0}}, "in_r²SCAN_at_100_T_nm": {"field along x": {"current along x": 0.53, "current along y": 1.6, "current along z": 1.4}, "field along y": {"current along x": 0.76, "current along y": 1.1, "current along z": 1.5}, "field along z": {"current along x": 1.2, "current along y": 2.3, "current along z": 1.2}}}, "Fermi_surface": {"r²SCAN": {"rho_lambda_1e-16_ohm_m2": {"along a": 13.7, "along b": 21.5, "along c": 23.2, "mean": 18.4}, "mean_speed_1e5_m_s": 4.2, "ballistic_conductance_1e15_S_m2": {"(001)": 0.343, "(100)": 0.481, "(010)": 0.373, "(110)": 0.397, "(101)": 0.446, "(011)": 0.371, "(111)": 0.395}}, "PBEsol": {"rho_lambda_1e-16_ohm_m2": {"along a": 13.5, "along b": 22.1, "along c": 22.9, "mean": 18.4}, "mean_speed_1e5_m_s": 3.85, "ballistic_conductance_1e15_S_m2": {"(001)": 0.346, "(100)": 0.487, "(010)": 0.366, "(110)": 0.396, "(101)": 0.45, "(011)": 0.368, "(111)": 0.395}}, "LAK": {"rho_lambda_1e-16_ohm_m2": {"along a": 13.7, "along b": 21.3, "along c": 23.3, "mean": 18.4}, "mean_speed_1e5_m_s": 4.36, "ballistic_conductance_1e15_S_m2": {"(001)": 0.342, "(100)": 0.48, "(010)": 0.375, "(110)": 0.399, "(101)": 0.446, "(011)": 0.372, "(111)": 0.397}}, "HSE06": {"rho_lambda_1e-16_ohm_m2": {"along a": 14.2, "along b": 21.5, "along c": 24.1, "mean": 18.9}, "mean_speed_1e5_m_s": 5.06, "ballistic_conductance_1e15_S_m2": {"(001)": 0.332, "(100)": 0.466, "(010)": 0.37, "(110)": 0.389, "(101)": 0.432, "(011)": 0.364, "(111)": 0.386}}, "r²SCAN with spin–orbit coupling": {"rho_lambda_1e-16_ohm_m2": {"along a": 14.1, "along b": 21.4, "along c": 23.7, "mean": 18.8}, "mean_speed_1e5_m_s": 4.13, "ballistic_conductance_1e15_S_m2": {"(001)": 0.334, "(100)": 0.468, "(010)": 0.37, "(110)": 0.392, "(101)": 0.436, "(011)": 0.367, "(111)": 0.391}}}, "at_0_K": {"Hall_coefficient_1e-10_m3_C": {"r²SCAN": {"equal_mean_free_paths": {"field along a": 2.96, "field along b": 3.67, "field along c": 1.42, "mean": 2.68}, "equal_relaxation_times": {"field along a": 3.29, "field along b": 3.68, "field along c": 2.47, "mean": 3.15}}}, "largest_change_of_a_component_with_finer_meshes_and_sheets_in_r²SCAN": {"equal_mean_free_paths": {"1e-10_m3_C": 0.01, "percent_of_the_largest_component": 0.3}, "equal_relaxation_times": {"1e-10_m3_C": 0.02, "percent_of_the_largest_component": 0.5}}}, "copper_calculated_likewise": {"Hall_coefficient_at_295_K_1e-10_m3_C": {"with_the_phonons'_scattering": {"r²SCAN": -0.399, "PBEsol": -0.389, "RPBE": -0.477}, "equal_mean_free_paths": {"r²SCAN": -0.357, "PBEsol": -0.358, "LAK": -0.35, "HSE06": -0.375}, "equal_relaxation_times": {"r²SCAN": -0.452, "PBEsol": -0.453, "LAK": -0.444, "HSE06": -0.472}}, "transverse_magnetoresistance_at_100_T_nm_percent": {"r²SCAN": 0.027, "PBEsol": 0.027, "LAK": 0.027, "HSE06": 0.028}}, "structure_in_r²SCAN": {"conventional_cell": {"lengths_A": [6.418, 3.8765, 7.2223], "angles_deg": [90.0, 90.0, 90.0]}, "primitive_vectors_A": [[6.418, 0.0, 0.0], [0.0, 3.8765, 0.0], [0.0, 0.0, 7.2223]], "fractional_sites": [["Hf", 0.0098, 0.25, 0.1921], ["Hf", 0.4902, 0.75, 0.6921], ["Hf", 0.9902, 0.75, 0.8079], ["Hf", 0.5098, 0.25, 0.3079], ["Cu", 0.169, 0.25, 0.5767], ["Cu", 0.331, 0.75, 0.0767], ["Cu", 0.831, 0.75, 0.4233], ["Cu", 0.669, 0.25, 0.9233], ["Si", 0.2796, 0.25, 0.8985], ["Si", 0.2204, 0.75, 0.3985], ["Si", 0.7204, 0.75, 0.1015], ["Si", 0.7796, 0.25, 0.6015]]}, "notes_on_the_results": {"doubts": ["In HSE06 the program warned of a possible lower state, with a gap or unpaired spins, though true metals can get that warning too. None was searched for."]}, "run_times": ["r²SCAN relaxation of the crystal, with a search for lower electronic states, in our DFT code (12 atoms): 314 s on 32 vCPUs (AMD EPYC 9755).", "r²SCAN Fermi sheets at 295 K, with their orbits in a magnetic field, in our DFT code (12 atoms): 168 s on 16 vCPUs (AMD EPYC).", "r²SCAN Fermi sheets at 0 K, with their orbits in a magnetic field, in our DFT code, 2 runs (12 atoms): 49 to 78 s each on 16 vCPUs (Intel Xeon).", "PBEsol Fermi sheets at 295 K, with their orbits in a magnetic field, in our DFT code (12 atoms): 146 s on 16 vCPUs (AMD EPYC).", "LAK Fermi sheets at 295 K, with their orbits in a magnetic field, in our DFT code (12 atoms): 146 s on 16 vCPUs (AMD EPYC).", "HSE06 Fermi sheets at 295 K, with their orbits in a magnetic field, in our DFT code (12 atoms): 166 s on 16 vCPUs (AMD EPYC 9R45).", "r²SCAN with spin–orbit coupling Fermi sheets at 295 K, with their orbits in a magnetic field, in our DFT code (12 atoms): 341 s on 16 vCPUs (AMD EPYC)."]}